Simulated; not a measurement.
{"title": "The residual resistivity of NiAl (CsCl type) with Ti on sites of Al, 6.1 for each 100 of all its sites, which is 12% of its Al sites", "composition, at.%": {"Ni": 50.0, "Al": 43.9, "Ti": 6.1}, "the perfect crystal": "NiAl (CsCl type), Pm-3m (221)", "series": ["The residual resistivity of NiAl (CsCl type) with Ti on sites of Al", "The residual resistivity of NiAl (CsCl type) with defects, about 6 for each 100 of all the crystal's sites", "The residual resistivity of aluminides with Ti on sites of Al, about 6 for each 100 of all the crystal's sites"], "method": "The Kubo–Greenwood formula, summed by our own script on the levels and velocities of plane-wave PAW DFT in VASP 6.6.1, in r²SCAN, PBEsol and LDA, all on structures that PBEsol relaxed at 400 eV on 2×2×2 k-points. Each method has one self-consistent run on each cell, on 8 other inequivalent k-points, at 400 eV, with a Gaussian smearing of 0.1 eV and the PBE PAW datasets Al, Ti_pv and Ni. These cells have no spin, since PBEsol, begun with parallel moments, had kept none over 0.15 μB by the end of its relaxation, though its iterations can lose weak ones. A periodic cell conducts perfectly by itself, so each one's conductivity, as a mean over directions, was summed with an added scattering rate η of 0.1 to 0.5 eV (a Lorentzian's half width), and fitted to 1/(ρ + aη) + cη. The result is the cells' mean ρ, and the extrapolation is our own. The atoms are at rest, so it leaves out phonons, as well as grain boundaries, surfaces, spin–orbit coupling and localisation beyond the cell.", "structures found by": "Three supercells of different shapes each had 106 Ni and 106 Al sites. In each, 13 random Al atoms were replaced by Ti. Each cell was shaken and relaxed on the learned potential PET-MAD, and PBEsol then relaxed its atoms and its cell. The disorder is frozen in, and wasn't annealed. We didn't calculate whether the crystal would hold so much, or would hold it in this form, so a real film may instead have other defects, clusters or a second phase.", "our tests": "We compared about 680 of our results with about 3 defects for each 100 sites, in PBEsol, with the dilute limit by another method and program, which they needn't match exactly. In hosts with ample carriers, about 530 defects with no spin gave a median of 0.99 times that limit, with four fifths between 0.78 and 1.22 times, and all between 0.3 and 2.5. Another 70 weak scatterers, whose limit is under 5 µΩ·cm, gave 0.8 to 2.3 times, and 34 that were run with spin 0.2 to 1.9. In semimetals and other hosts with few carriers, 46 gave 0.1 to 3.3 times. That leaves out the cases that we call unresolved and ten whose guests lay in another place, and no larger amount was compared. The functionals share these errors, so their spread is no bound on them.", "lab check": "This method narrowly passed its lab check on crystals. r²SCAN (or PBEsol, for three with moments) was off by a factor of 1.32 on average, where our limit for passing is 1.35, against the measured residual resistivities of 21 crystals with 2 to 26% of vacancies or solutes. It gave 0.6 to 1.3 times the measured value, but 3.5 times for one nitride whose perfect crystal is unstable. It put in the right order all ten pairs that differ only in amount, and whose measured values differ by over 20%. None had interstitials or exchanged atoms, and none was of NiAl, TiN, Ru, Mo, Rh or Ir.", "results": {"r²SCAN": {"the residual resistivity, in µΩ·cm": 39.9, "the same from each cell alone, µΩ·cm": [38.3, 36.3, 45.0], "the same from η of 0.2 to 0.6 eV, µΩ·cm": 43.1, "the same for the perfect crystal, which should give zero, µΩ·cm": 0.3, "states at the Fermi level, per eV and atom": 0.41, "the perfect crystal's states there": 0.38}, "PBEsol": {"the residual resistivity, in µΩ·cm": 42.0, "the same from each cell alone, µΩ·cm": [39.8, 38.3, 47.8], "the same from η of 0.2 to 0.6 eV, µΩ·cm": 45.2, "the same for the perfect crystal, which should give zero, µΩ·cm": 0.3, "states at the Fermi level, per eV and atom": 0.43, "the perfect crystal's states there": 0.39}, "LDA": {"the residual resistivity, in µΩ·cm": 43.2, "the same from each cell alone, µΩ·cm": [40.9, 39.4, 49.3], "the same from η of 0.2 to 0.6 eV, µΩ·cm": 46.4, "the same for the perfect crystal, which should give zero, µΩ·cm": 0.3, "states at the Fermi level, per eV and atom": 0.43, "the perfect crystal's states there": 0.39}}, "the methods' range, as % of their mean": 8, "the resistivity over the number of defects for each 100 of all the sites, µΩ·cm": {"r²SCAN": 6.5, "PBEsol": 6.8, "LDA": 7.0}, "each element's rough share of the states at the Fermi level within the atoms' spheres, in r²SCAN, %": {"Ni": 81, "Al": 6, "Ti": 13}, "the relaxed cells, in PBEsol": {"density, g/cm³": 6.16, "the perfect crystal's density, g/cm³": 6.1, "swelling over the perfect crystal with as many sites, % by volume (unsure by 0.5 points or more)": 1.9, "the largest principal strain of any cell against the perfect crystal, at equal volumes, % (unsure by up to 2 points)": 0.2, "rms move of the atoms from their sites, Å": 0.02, "shortest and typical distance from an atom of the first element to the nearest of the second, Å": {"Ti–Ti": [2.92, 3.67], "Ti–Al": [2.84, 2.87], "Ti–Ni": [2.46, 2.48], "Al–Al": [2.82, 2.86], "Al–Ni": [2.46, 2.48], "Ni–Ni": [2.71, 2.85]}}, "the first cell": {"vectors, Å": [[-0.005, -11.525, 5.745], [2.874, -5.756, -11.479], [14.394, 2.887, 2.872]], "atoms, Å": [["Al", 4.3, -10.06, -7.17], ["Al", 4.31, -15.83, -4.3], ["Al", 4.29, -12.97, -4.28], ["Al", 4.31, -12.96, -1.44], ["Al", 4.3, -10.08, -4.29], ["Al", 4.3, -10.07, -1.43], ["Al", 4.32, -10.1, 1.43], ["Al", 4.32, -10.08, 4.32], ["Al", 4.29, -7.21, -7.15], ["Al", 4.3, -7.19, -4.3], ["Al", 4.3, -7.19, -1.45], ["Al", 4.32, -7.19, 4.32], ["Al", 4.29, -4.33, -7.17], ["Al", 4.29, -4.32, -4.31], ["Al", 4.31, -4.32, -1.46], ["Al", 7.2, -10.08, -7.14], ["Al", 4.29, -12.96, 1.43], ["Al", 4.32, -1.45, -1.43], ["Al", 4.33, -1.41, 1.45], ["Al", 7.18, -15.87, -4.28], ["Al", 7.2, -12.96, -1.44], ["Al", 7.2, -10.06, -4.29], ["Al", 7.19, -10.08, -1.44], ["Al", 7.19, -10.06, 1.43], ["Al", 7.2, -10.1, 4.31], ["Al", 7.19, -7.2, -7.16], ["Al", 7.18, -7.22, -4.31], ["Al", 7.19, -7.19, -1.44], ["Al", 7.19, -7.19, 1.43], ["Al", 10.09, -12.95, -4.27], ["Al", 7.2, -4.32, -7.19], ["Al", 7.2, -4.31, -1.43], ["Al", 7.2, -4.32, 1.45], ["Al", 10.08, -10.06, -7.16], ["Al", 7.2, -1.44, -1.44], ["Al", 7.2, -1.45, 1.44], ["Al", 10.1, -7.2, -7.17], ["Al", 7.2, 1.43, 1.44], ["Al", 10.08, -12.96, -1.43], ["Al", 10.08, -10.07, -4.31], ["Al", 10.07, -10.07, 1.43], ["Al", 10.08, -7.19, -4.3], ["Al", 10.09, -7.18, -1.43], ["Al", 10.07, -7.19, 1.44], ["Al", 10.09, -7.17, 4.31], ["Al", 12.95, -12.95, -4.3], ["Al", 10.09, -4.32, -7.17], ["Al", 10.09, -4.32, -4.3], ["Al", 10.08, -4.34, -1.44], ["Al", 10.08, -4.31, 1.43], ["Al", 10.07, -4.32, 4.31], ["Al", 10.09, -1.44, -4.33], ["Al", 10.08, -1.44, 1.45], ["Al", 12.96, -7.19, -7.17], ["Al", 10.08, 1.43, 1.45], ["Al", 12.93, -12.96, -1.43], ["Al", 12.95, -10.06, -4.29], ["Al", 12.97, -10.07, -1.43], ["Al", 12.94, -10.07, 1.44], ["Al", 12.96, -10.07, 4.31], ["Al", 12.96, -7.19, -4.3], ["Al", 12.96, -7.19, -1.43], ["Al", 12.96, -7.18, 1.44], ["Al", 12.93, -7.18, 4.31], ["Al", 12.95, -7.19, 7.17], ["Al", 12.97, -4.32, -7.17], ["Al", 12.96, -4.33, -4.31], ["Al", 12.95, -4.31, -1.44], ["Al", 12.95, -4.31, 1.44], ["Al", 12.96, -4.31, 4.31], ["Al", 15.81, -10.07, -4.28], ["Al", 12.96, -1.44, -4.31], ["Al", 12.97, -1.43, -1.44], ["Al", 12.94, -1.44, 1.43], ["Al", 12.95, -1.43, 4.31], ["Al", 12.95, 1.44, 1.44], ["Al", 15.81, -4.33, -7.17], ["Al", 15.83, -10.06, -1.42], ["Al", 15.82, -10.07, 1.44], ["Al", 1.42, -12.97, 1.43], ["Al", 15.82, -7.2, -4.29], ["Al", 15.82, -7.19, -1.42], ["Al", 1.43, -10.07, -1.45], ["Al", 1.42, -10.1, 4.33], ["Al", 15.82, -4.31, -4.31], ["Al", 15.82, -4.31, -1.43], ["Al", 1.43, -7.2, -1.43], ["Al", 1.43, -7.18, 1.43], ["Al", 15.81, -1.44, -4.28], ["Al", 1.43, -4.31, -4.31], ["Al", 1.43, -4.32, -1.44], ["Al", 1.41, -4.34, 1.44], ["Al", 1.42, -1.43, -1.45], ["Ti", 4.31, -7.23, 1.45], ["Ti", 4.31, -4.26, 1.43], ["Ti", 7.18, -12.97, -4.3], ["Ti", 7.2, -7.2, 4.32], ["Ti", 7.18, -4.36, -4.32], ["Ti", 7.18, -12.94, 1.43], ["Ti", 10.1, -10.05, -1.44], ["Ti", 10.09, -10.04, 4.31], ["Ti", 10.08, -1.47, -1.44], ["Ti", 15.81, -12.96, -1.42], ["Ti", 1.43, -10.08, 1.44], ["Ti", 4.31, -12.95, -7.17], ["Ti", 4.3, -7.21, -10.04], ["Ni", 17.24, -8.63, -5.72], ["Ni", 17.25, -2.88, -8.58], ["Ni", 2.85, -14.39, -5.73], ["Ni", 2.85, -14.41, -2.84], ["Ni", 2.86, -11.51, -5.73], ["Ni", 2.86, -11.51, -2.86], ["Ni", 2.86, -11.53, -0.01], ["Ni", 2.87, -11.53, 2.88], ["Ni", 2.85, -8.64, -8.6], ["Ni", 2.85, -8.64, -5.71], ["Ni", 2.86, -8.63, -2.88], ["Ni", 2.87, -8.64, -0.01], ["Ni", 2.86, -8.66, 2.88], ["Ni", 2.86, -5.76, -8.61], ["Ni", 2.85, -5.77, -5.73], ["Ni", 2.85, -5.76, -2.88], ["Ni", 2.9, -5.74, 0.0], ["Ni", 2.89, -5.73, 2.86], ["Ni", 2.87, -2.87, -5.76], ["Ni", 2.86, -2.89, -2.88], ["Ni", 2.86, -2.87, -0.02], ["Ni", 2.87, -0.02, 0.0], ["Ni", 5.74, -14.4, -5.73], ["Ni", 5.74, -14.4, -2.86], ["Ni", 5.73, -11.51, -5.71], ["Ni", 5.74, -11.51, -2.86], ["Ni", 5.75, -11.53, 0.0], ["Ni", 5.74, -11.53, 2.86], ["Ni", 5.74, -8.63, -8.59], ["Ni", 5.74, -8.64, -5.72], ["Ni", 5.74, -8.64, -2.87], ["Ni", 5.74, -8.63, -0.02], ["Ni", 5.76, -8.65, 2.88], ["Ni", 5.77, -8.65, 5.77], ["Ni", 5.73, -5.78, -8.58], ["Ni", 5.73, -5.76, -5.75], ["Ni", 5.75, -5.76, -2.88], ["Ni", 5.72, -5.75, 0.01], ["Ni", 5.75, -5.73, 2.85], ["Ni", 5.75, -2.89, -5.73], ["Ni", 5.76, -2.88, -2.91], ["Ni", 5.76, -2.88, 0.01], ["Ni", 5.76, -2.87, 2.88], ["Ni", 5.76, 0.0, 0.0], ["Ni", 8.64, -14.41, -2.87], ["Ni", 8.65, -11.52, -5.71], ["Ni", 8.64, -11.5, -2.86], ["Ni", 8.64, -11.5, -0.02], ["Ni", 8.66, -11.53, 2.88], ["Ni", 8.65, -8.61, -5.74], ["Ni", 8.65, -8.62, -2.86], ["Ni", 8.64, -8.62, -0.02], ["Ni", 8.64, -8.62, 2.88], ["Ni", 8.64, -8.64, 5.75], ["Ni", 8.67, -5.77, -8.59], ["Ni", 8.65, -5.76, -5.75], ["Ni", 8.63, -5.76, -2.88], ["Ni", 8.65, -5.75, 0.01], ["Ni", 8.64, -5.75, 2.87], ["Ni", 8.62, -2.9, -5.73], ["Ni", 8.62, -2.9, -2.9], ["Ni", 8.65, -2.89, 0.01], ["Ni", 8.66, -2.88, 2.88], ["Ni", 8.66, -0.01, -0.01], ["Ni", 11.51, -14.42, -2.86], ["Ni", 11.52, -11.51, -5.73], ["Ni", 11.53, -11.49, -2.86], ["Ni", 11.52, -11.5, -0.01], ["Ni", 11.51, -11.52, 2.89], ["Ni", 11.53, -8.62, -5.74], ["Ni", 11.53, -8.63, -2.87], ["Ni", 11.53, -8.62, 0.01], ["Ni", 11.52, -8.63, 2.87], ["Ni", 11.52, -8.64, 5.76], ["Ni", 11.51, -5.76, -8.59], ["Ni", 11.53, -5.76, -5.74], ["Ni", 11.53, -5.76, -2.87], ["Ni", 11.53, -5.75, 0.01], ["Ni", 11.52, -5.73, 2.86], ["Ni", 11.51, -5.73, 5.75], ["Ni", 11.53, -2.89, -5.74], ["Ni", 11.54, -2.88, -2.88], ["Ni", 11.52, -2.89, 0.0], ["Ni", 11.51, -2.89, 2.88], ["Ni", 11.5, 0.0, -0.02], ["Ni", 11.51, -0.01, 2.88], ["Ni", 14.38, -14.39, -2.87], ["Ni", 14.39, -11.52, -2.85], ["Ni", 14.39, -11.52, 0.02], ["Ni", 14.38, -11.51, 2.87], ["Ni", 14.38, -8.63, -5.74], ["Ni", 14.39, -8.62, -2.86], ["Ni", 14.38, -8.63, 0.01], ["Ni", 14.39, -8.62, 2.86], ["Ni", 14.39, -8.63, 5.73], ["Ni", 14.39, -5.77, -5.73], ["Ni", 14.39, -5.75, -2.86], ["Ni", 14.38, -5.74, -0.01], ["Ni", 14.38, -5.75, 2.86], ["Ni", 14.38, -5.75, 5.75], ["Ni", 14.38, -2.87, -5.74], ["Ni", 14.39, -2.89, -2.87], ["Ni", 14.38, -2.87, 0.01], ["Ni", 14.36, -2.86, 2.86], ["Ni", 14.39, -0.01, 0.0], ["Ni", 14.38, -0.01, 2.85]]}, "run_times": ["relaxations with the learned potential PET-MAD, and not DFT, 4 runs (212 atoms): 25 to 32 s each on 4 vCPUs (AMD EPYC, Intel Xeon).", "PBEsol test for moments, in VASP, 4 runs (212 atoms): 1,815 to 2,148 s each on 32 vCPUs (AMD EPYC, Intel Xeon).", "PBEsol relaxation, in VASP, 5 runs (212 atoms): 533 to 6,326 s each on 32 vCPUs (AMD EPYC).", "r²SCAN single point with optical matrix elements, in VASP, 6 runs (212 atoms): 2,360 to 4,125 s each on 32 vCPUs (AMD EPYC, Intel Xeon).", "PBEsol single point with optical matrix elements, in VASP, 6 runs (212 atoms): 1,692 to 3,163 s each on 32 vCPUs (AMD EPYC).", "LDA single point with optical matrix elements, in VASP, 6 runs (212 atoms): 1,559 to 3,003 s each on 32 vCPUs (AMD EPYC, Intel Xeon)."]}